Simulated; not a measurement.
{"title": "K dissolved in RhSi", "series": ["Guests in RhSi, on the Rh site", "Guests in RhSi, on the Si site", "K in silicides, on a metal's site", "K in silicides, on a non-metal's site"], "method": "Plane-wave PAW DFT in our DFT code, in a neutral periodic cell of the ideal crystal, of fixed size, at 0 K, with no zero-point energy or spin–orbit coupling. The learned potential PET-OMat-S 1.0 proposed starting structures, and gives none of the values. r²SCAN relaxed them with quicker settings: a 2×2×2 k-mesh, a smearing of 0.2 eV, coarser grids, larger cores for a host's late metals, and plane waves that fade out around 390 eV. r²SCAN's energies are single points at those structures, on a 6×6×5 mesh (interpolated from a coarser one) with that cutoff at 450 eV and a search for lower electronic and magnetic states, and are extrapolated from a smearing of 0.1 eV to none. PBEsol, RPBE and optB86b-vdW gave single points on the coarse mesh, with spin only where r²SCAN has moments and with those structures stretched to each one's own lattice, and take r²SCAN's correction for the mesh.", "definitions": "A solution energy is that of putting one guest atom in the crystal, and is positive where that costs energy. The guest comes from body-centred cubic K. A removed host atom goes to a reservoir at either of two limits. Each is where the host meets that pure element (face-centred cubic Rh; diamond-cubic Si) or, if that comes first, where the other element's vacancies cost nothing. Each method has its own limits, which are named as in r²SCAN. These are outer bounds, which ignore antisites, the host's other compounds and any that the guest would form. A relaxation volume is by how much the defect would swell the crystal at a fixed shape (which the bulk modulus also assumes), from the cell's pressure. The strain energy is roughly what that swelling would take off the solution energy, and hasn't been taken off. A route's highest saddle includes the making of any vacancy, and so is its activation energy in equilibrium, along its easiest direction. Routes and sites that aren't listed aren't compared, and may be lower.", "known_errors": "These solution energies haven't been checked against measurements. In compounds, activation energies were on average 51% off the measured ones, and 9 of 10 were too high. That misses our mark for the values. In tests, a final mesh 1.6 times as dense moved 9 solution energies by 0.03 eV on average (0.9% of their size, and 0.06 eV at most). Cells of twice the size moved 15 solution energies by 0.05 eV on average (1.4% of their size, and 0.19 eV at most). VASP in our DFT code's place moved 9 solution energies by 0.01 eV on average (0.3% of their size, and 0.03 eV at most).", "doubts": ["Some of these results are doubtful; see the notes after them."], "host": {"name": "RhSi", "structure": "MnP type", "space_group": "Pnma (62)", "r²SCAN lattice constants, Å": [5.545, 3.092, 6.376], "r²SCAN bulk modulus, GPa": 218, "supercell": "96 sites, at least 11.26 Å from their images", "formation energy, eV per atom": {"r²SCAN": -0.85, "PBEsol": -0.88, "RPBE": -0.79, "optB86b-vdW": -0.78}, "r²SCAN mean Bader charges, e": {"Rh": -0.81, "Si": 0.81}, "r²SCAN chemical potentials, in eV from the pure elements'": {"Rh-rich": {"Rh": 0.0, "Si": -1.69}, "Si-rich": {"Rh": -1.69, "Si": 0.0}}}, "sites": {"on the Rh site": {"solution energy, eV": {"against pure Rh": {"r²SCAN": 6.04, "PBEsol": 6.1, "RPBE": 6.04, "optB86b-vdW": 5.64}, "Rh-rich": {"r²SCAN": 6.04, "PBEsol": 6.1, "RPBE": 6.04, "optB86b-vdW": 5.64}, "Si-rich": {"r²SCAN": 4.35, "PBEsol": 4.33, "RPBE": 4.46, "optB86b-vdW": 4.07}}, "agreement": "r²SCAN, PBEsol, RPBE and optB86b-vdW put its value against pure Rh from 5.64 to 6.10 eV, a spread of 8% of r²SCAN's value.", "in r²SCAN": {"guest's nearest atoms' distances, Å": {"Rh": [2.62, 2.79, 2.79, 3.25, 3.25], "Si": [2.79, 2.84, 2.84, 3.0, 3.0, 3.39, 3.39, 3.4]}, "guest's Bader charge, e": 0.62, "guest's Bader volume, Å³": 13.6, "guest's moment, μB": 0.0, "relaxation volume, Å³": 16.7, "those distances in the perfect crystal, Å": {"Si": [2.41, 2.41, 2.42, 2.47, 2.51, 2.51], "Rh": [2.84, 2.84, 3.01, 3.01, 3.09, 3.09]}, "guest's distance from the site, Å": 1.04, "largest move of a host atom, Å": 1.72, "strain energy of the fixed cell, eV": 0.14, "atoms around the guest (x y z from it, Å)": "Rh -2.13 0.00 1.54; Si -0.87 0.00 -2.65; Rh 0.72 -1.78 -2.03; Rh 0.72 1.78 -2.03; Si -0.29 -1.50 2.40; Si -0.29 1.50 2.40; Si 2.53 -1.60 -0.23; Si 2.53 1.60 -0.23; Rh 0.78 -3.07 0.73; Rh 0.78 3.07 0.73; Si -3.04 -1.49 -0.23; Si -3.04 1.49 -0.23; Si 1.72 0.00 2.94; Si -0.99 -3.16 -0.88; Si -0.99 3.16 -0.88"}}, "on the Si site": {"solution energy, eV": {"against pure Si": {"r²SCAN": 5.56, "PBEsol": 5.81, "RPBE": 5.68, "optB86b-vdW": 5.25}, "Rh-rich": {"r²SCAN": 3.86, "PBEsol": 4.04, "RPBE": 4.1, "optB86b-vdW": 3.68}, "Si-rich": {"r²SCAN": 5.56, "PBEsol": 5.81, "RPBE": 5.68, "optB86b-vdW": 5.25}}, "agreement": "r²SCAN, PBEsol, RPBE and optB86b-vdW put its value against pure Si from 5.25 to 5.81 eV, a spread of 10% of r²SCAN's value.", "in r²SCAN": {"guest's nearest atoms' distances, Å": {"Rh": [2.53, 2.62, 2.62, 2.74, 2.74, 2.77], "Si": [2.94, 2.94, 3.13, 3.13]}, "guest's Bader charge, e": 0.57, "guest's Bader volume, Å³": 12.7, "guest's moment, μB": 0.0, "relaxation volume, Å³": 14.2, "those distances in the perfect crystal, Å": {"Rh": [2.41, 2.41, 2.42, 2.47, 2.51, 2.51], "Si": [2.66, 2.66, 3.09, 3.09]}, "guest's distance from the site, Å": 0.29, "largest move of a host atom, Å": 0.34, "strain energy of the fixed cell, eV": 0.1, "atoms around the guest (x y z from it, Å)": "Rh 1.63 0.00 -1.93; Rh 1.53 1.86 1.04; Rh 1.53 -1.86 1.04; Rh -1.40 1.70 1.63; Rh -1.40 -1.70 1.63; Rh -1.38 0.00 -2.40; Si -2.40 1.54 -0.71; Si -2.40 -1.54 -0.71; Si -0.29 3.12 0.01; Si -0.29 -3.12 0.01; Si 2.44 0.00 2.36"}}}, "compared": {"Rh-rich": {"lowest of these sites": {"r²SCAN": "Si site", "PBEsol": "Si site", "RPBE": "Si site", "optB86b-vdW": "Si site"}, "each route's highest saddle over the guest on its lowest site, or in a pair with a vacancy where that lies lower, eV": {"by Si vacancies": {"r²SCAN": 2.22, "PBEsol": 2.24, "RPBE": 2.0, "optB86b-vdW": 2.22}}, "such a pair's depth under the lowest site, with its vacancy paid for and with no clusters, eV": {"on Si sites": {"r²SCAN": 0.22, "PBEsol": -0.01, "RPBE": 0.31, "optB86b-vdW": 0.06}}}, "Si-rich": {"lowest of these sites": {"r²SCAN": "Rh site", "PBEsol": "Rh site", "RPBE": "Rh site", "optB86b-vdW": "Rh site"}, "each route's highest saddle over the guest on its lowest site, eV": {"by Si vacancies": {"r²SCAN": 4.9, "PBEsol": 5.49, "RPBE": 4.5, "optB86b-vdW": 4.92}}}}, "notes_on_the_results": {"doubts": ["The route by Si vacancies has doubts, which its own record lists."]}, "run_times": ["r²SCAN relaxation of the perfect supercell, in our DFT code (96 atoms): 36 s on 16 vCPUs (AMD EPYC).", "r²SCAN single points at the full cutoff, on the fine mesh with a search for lower electronic states, and on the coarse mesh, in our DFT code, 3 runs (96 atoms): 29 to 65 s each on one H100.", "single points in PBEsol, RPBE, optB86b-vdW, in our DFT code, 3 runs (96 atoms): 8 to 12 s each on one H100.", "relaxations of a reference crystal or molecule in each functional, in our DFT code, 8 runs (1 to 8 atoms): 6 to 69 s each on 8 vCPUs (AMD EPYC).", "a search for single sites' forms with the learned potential PET-OMat-S 1.0, which only proposes structures, 2 runs (96 atoms): 86 to 140 s each on 4 vCPUs (AMD EPYC).", "r²SCAN relaxations of one site, in our DFT code, 2 runs (96 atoms): 59 to 186 s each on 8 vCPUs (AMD EPYC 9755)."]}